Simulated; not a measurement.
{"formula": "Fe4Rh", "space_group": "C2/m", "property": "plasma frequency and Fermi velocity", "method": {"name": "r²SCAN", "program": "The DFT code and BoltzTraP2 26.3.1", "known_error": "In our tests on 28 metals, its plasma frequencies missed the measured ones by 13% in the median and were mostly too high, most of all in the magnets Fe and FeSn, at 1.7 and 2.6 times the measured."}, "notes": ["BoltzTraP2 interpolated the bands from 6836 irreducible k-points. The sums over the Fermi surface are at 300 K, without spin–orbit coupling. The plasma frequency is Drude's, unscreened. All electrons are taken to have one mean free path λ, which isn't calculated. Correlations that make electrons heavier are left out.", "These are the figures of the magnetic order that is given, and can change much with that order.", "The remaining notes are on the crystal's structure and ground state.", "Another structure of this formula, one from Alexandria in space group I4/m, lies 47 meV per atom below the crystal.", "r²SCAN puts the magnetic metals Cr, Fe and Co too low in energy beside many of their compounds, so one that has been made can seem unstable, most of all where that element is among its competing phases.", "r²SCAN can give a metal moments that are too large, or that the real one lacks, and can choose the wrong order."], "caution": "The crystal's structure or ground state is in some doubt; see the notes after the results.", "values": {"plasma_frequency_eV": 5.71, "rms_fermi_velocity_1e5_m_per_s": 6.1, "resistivity_times_mean_free_path_1e-16_ohm_m2": 10.8, "lowest_plasma_frequency_eV": 5.62, "highest_plasma_frequency_eV": 5.89, "resistivity_times_mean_free_path_along_best_axis_1e-16_ohm_m2": 10.1, "resistivity_times_mean_free_path_along_worst_axis_1e-16_ohm_m2": 11.3, "spin_polarisation_of_current_percent": 55}, "structure": {"cell": {"a": 11.891, "b": 4.08, "c": 2.594, "beta": 97.97}, "sites": [["Fe", "4i", 0.2031, 0, 0.8032], ["Fe", "4i", 0.3978, 0, 0.5905], ["Rh", "2a", 0, 0, 0]], "relaxed_in": "r²SCAN", "starting_structure": "a calculated one from the Alexandria database"}, "ground_state": {"method": "r²SCAN", "program": "dft", "energy_above_hull_meV_per_atom": 54, "magnetic_order": "ferromagnetic"}, "notes_on_the_results": {"notes": ["The plasma frequency is 5.89 eV at 2° from c, 5.63 along b and 5.62 at 2° from the normal to the bc plane, with a root mean square of 5.71.", "The resistivity times λ is 10.1 × 10⁻¹⁶ Ω m² at 2° from c, 11.1 at 2° from the normal to the bc plane and 11.3 along b, with a harmonic mean of 10.8.", "The mean plasma frequency is 5.03 eV for the majority spin and 2.71 eV for the minority spin, which add in squares. In these sums the two spins have 0.13 and 0.29 states per eV and atom, with root-mean-square velocities of 9.66 and 3.49 × 10⁵ m/s. With one relaxation time, the current's spin polarisation is 55%, in favour of the majority spin.", "The remaining notes are on the crystal's structure and ground state.", "The ground state leaves out spin–orbit coupling, which is strong on Rh, and can change or remove the moments, and with them the order and any gap."]}, "run_times": {"this_property": ["r²SCAN single point with band energies, 21 runs (5 atoms, 1,536 k-points, spin-polarised): from 10 s (bands at 320 k-points) to 38 s (bands at 609 k-points) on 16 vCPUs, summing to 8.2 min.", "BoltzTraP2, band interpolation and Boltzmann transport, 3 runs (5 atoms, 12 bands): from 30 s (345 irreducible k-points) to 46 s (2,434 irreducible k-points) on 4 vCPUs (AMD EPYC), summing to 1.8 min.", "BoltzTraP2, band interpolation and Boltzmann transport (5 atoms, 12 bands, 6,836 irreducible k-points): 2.1 min on 32 vCPUs (Intel Xeon).", "Together these used 3.4 vCPU-hours."]}}